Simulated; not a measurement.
{"material": "amorphous Zr₆₅Au₁₃Ni₁₂Si₁₀", "nominal_atomic_percent": {"Au": 13.0, "Ni": 12.0, "Si": 10.0, "Zr": 65.0}, "how_its_cells_were_made": "The learned potential PET-MAD-S 1.6 cooled 6 melts of about 100 atoms (starting temperature 2300 to 2700 K) at 25 to 30 K/ps, with its pressure corrected to DFT's, to 45% of their starting temperature, and then to 300 K in a few ps. VASP, in r²SCAN at one k-point, without spin, then relaxed each glass's atoms and volume at 0 K. So fast a quench leaves more disorder than a real glass has, and the composition may really crystallise or unmix.", "cell": "Number 2 of 6. One cell's values scatter about the glass's.", "atoms_in_the_cell": {"Au": 14, "Ni": 12, "Si": 10, "Zr": 66}, "structure": {"method": "A learned potential's quench, relaxed in r²SCAN by VASP.", "cubic_cell_side_angstrom": 12.65, "positions_angstrom": {"Au": [[6.37, 5.67, 8.69], [2.3, 7.8, 9.39], [5.92, 0.05, 1.5], [10.42, 2.81, 2.78], [1.82, 8.57, 0.94], [0.7, 1.73, 6.54], [0.37, 1.39, 1.52], [6.2, 1.43, 6.67], [11.91, 10.17, 4.15], [11.96, 12.37, 11.67], [3.94, 7.56, 2.72], [3.55, 3.19, 5.97], [7.7, 11.59, 10.06], [6.03, 1.2, 9.62]], "Ni": [[7.16, 10.34, 2.44], [9.43, 1.86, 6.96], [12.04, 8.68, 12.29], [9.33, 0.11, 5.11], [3.45, 11.86, 4.25], [9.29, 12.0, 12.05], [0.36, 3.73, 3.06], [2.82, 10.88, 0.05], [12.6, 7.51, 4.61], [2.55, 6.99, 4.83], [4.96, 6.55, 4.99], [1.15, 12.05, 3.44]], "Si": [[9.05, 4.42, 6.46], [8.45, 5.53, 0.66], [5.87, 9.69, 10.26], [7.01, 9.73, 6.45], [11.34, 5.44, 10.63], [10.14, 7.81, 4.42], [11.7, 5.51, 3.8], [0.09, 10.36, 8.3], [3.46, 0.6, 9.3], [5.93, 8.13, 1.2]], "Zr": [[6.34, 5.56, 2.57], [11.67, 7.95, 2.11], [1.93, 0.54, 11.72], [1.3, 6.15, 2.39], [8.45, 12.65, 2.37], [11.07, 6.24, 6.46], [10.23, 10.39, 1.04], [0.62, 0.28, 9.09], [3.81, 2.71, 11.16], [0.96, 9.95, 10.96], [6.24, 8.49, 4.08], [4.08, 5.81, 0.5], [1.19, 8.14, 6.81], [8.95, 10.3, 4.36], [5.37, 8.11, 8.13], [5.2, 1.87, 3.81], [1.82, 3.67, 0.75], [11.3, 4.91, 0.95], [10.39, 1.41, 0.45], [1.17, 11.31, 6.01], [0.6, 5.59, 8.6], [0.97, 6.44, 11.82], [1.9, 9.32, 3.71], [8.07, 7.17, 6.15], [8.55, 7.93, 2.02], [4.49, 10.33, 2.12], [4.78, 11.96, 11.54], [9.05, 5.31, 3.75], [7.35, 10.16, 12.54], [9.82, 7.52, 11.8], [12.5, 2.98, 11.14], [4.87, 3.4, 8.44], [4.83, 2.77, 1.1], [1.98, 3.09, 8.68], [3.94, 9.63, 5.93], [5.55, 11.4, 8.1], [11.2, 12.62, 7.08], [9.12, 5.98, 8.99], [7.43, 1.17, 12.01], [8.35, 12.06, 7.33], [3.49, 0.43, 6.55], [8.15, 2.25, 4.76], [7.93, 3.0, 8.62], [6.29, 4.52, 5.73], [11.12, 3.44, 8.41], [7.8, 3.01, 1.7], [6.47, 4.14, 11.51], [2.92, 10.55, 8.92], [3.53, 5.93, 7.08], [6.05, 11.76, 4.75], [10.7, 9.38, 6.71], [1.14, 4.85, 5.57], [3.06, 0.31, 1.86], [9.94, 1.04, 9.87], [3.8, 5.62, 10.26], [11.65, 7.96, 9.35], [3.6, 4.63, 3.5], [9.41, 3.74, 11.37], [0.49, 11.03, 1.27], [10.54, 10.78, 9.91], [11.25, 3.15, 5.35], [1.81, 1.89, 4.04], [11.34, 0.17, 3.66], [6.8, 7.14, 11.43], [8.27, 8.91, 9.0], [3.99, 8.66, 11.82]]}}, "density": {"method": "The volume that VASP's r²SCAN gave after the learned potential's quench.", "known_error": "Against 31 measured amorphous metals it was 3% high on average, and its root-mean-square error in a change was 9%.", "g_per_cm3": 8.01}, "resistivity": {"method": "Calculated by the Kubo–Greenwood formula, in r²SCAN without spin, by our plane-wave PAW DFT code, at 500 eV on a shifted 3×3×3 mesh. The formula's delta function is broadened to a half-width of 0.1 eV at 1/e of its height. The conductivity is averaged over the axes. The structure is VASP's relaxed one, with no thermal motion, so the temperature enters only by the Fermi function. Spin–orbit coupling, localisation beyond the cell, and a real sample's impurities, voids and surfaces are left out.", "known_error": "It narrowly missed our bar on 93 measured amorphous metals with under 40% of Mn, Fe and Co. It was about 10% low on average, and the root-mean-square error of the logarithm was 26% (32% among films), against 53% for one constant. By a split made afterwards, the 71 that are based on transition metals give 21% against 28%, with 83% of clearly different pairs in the right order, where our bar is 85%. All ten that measure over 300 µΩ cm came out at 0.4 to 0.7 of that. Only one of the 93 held nitrogen, and none was a boride or phosphide of an early transition metal.", "at_300_k_microohm_cm": 174.0, "at_other_broadenings_microohm_cm": {"0.05 eV": 172.0, "0.2 eV": 174.0, "0.4 eV": 168.0}, "notes_on_the_results": {"cautions": ["Among the checked alloys that were calculated at 100 to 200 µΩ cm, one constant did as well as this method (22%), so a small difference from another such alloy may not be real."]}}, "density_of_states": {"method": "Our sums over the same levels, in r²SCAN without spin, by our plane-wave PAW DFT code, each broadened by exp(−x²/s²) with s = 0.15 eV, and counting both spins.", "known_error": "It wasn't checked against measurements. A measured Sommerfeld coefficient is larger than the bare one, by the electrons' coupling to vibrations and spins.", "at_the_fermi_level_per_ev_and_atom": 0.89}, "run_times": ["r²SCAN ground state and Kubo–Greenwood sums in our DFT code (102 atoms): 412 s on 16 vCPUs (AMD EPYC)."]}